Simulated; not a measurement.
{"formula": "Rb4Mg2PbSn", "space_group": "Amm2", "property": "Mössbauer parameters", "of": {"nucleus": "119Sn"}, "method": {"name": "r²SCAN", "program": "dft", "known_error": "In our tests its isomer shifts missed 27 measured ones by 0.12 mm/s on average, and its splittings were typically a quarter off, and too large for tin(II)."}, "notes": ["The parameters are for atoms at rest. Velocities are for the γ ray of 23.87 keV. The splitting has the sign of eQVzz, for the excited level's tabulated quadrupole moment Q of −132 mb (Stone, IAEA, INDC(NDS)-0833, 2021).", "The isomer shift is against CaSnO₃ or SnO₂, from the density at the nucleus by a straight line that is fitted to the measured shifts of 27 sites. How well it ranks similar crystals hasn't been tested.", "Spin–orbit coupling is left out, which can move the gradients at and beside Pb and Sn. In our tests it moved some heavy elements' by next to nothing, and Bi's in Bi₂Se₃ by over half.", "Where the asymmetry is near 1, the signs and Vzz's axis say little.", "The remaining notes are on the crystal's structure and ground state.", "Without spin–orbit coupling, the gap in r²SCAN of a compound of Pb, Bi or Po can be far wider than the real one, as it is in PbTe and Bi₂Te₃."], "structure": {"cell": {"a": 6.723, "b": 11.582, "c": 8.994}, "sites": [["Rb", "4d", 0, 0.1688, 0], ["Rb", "4e", 0.5, 0.1706, 0.2731], ["Mg", "4c", 0.2511, 0, 0.6397], ["Pb", "2a", 0, 0, 0.387], ["Sn", "2b", 0.5, 0, 0.8881]], "relaxed_in": "r²SCAN", "starting_structure": "a calculated one from the Open Quantum Materials Database"}, "values": {"sites": {"Sn": {"isomer_shift_mm_per_s": 2.08, "quadrupole_splitting_mm_per_s": -0.24, "Vzz_1e21_V_per_m2": 2.54, "asymmetry": 0.87, "Vzz_axis": "along c"}}}, "ground_state": {"method": "r²SCAN", "program": "dft", "energy_above_hull_meV_per_atom": 0, "magnetic_order": "none"}, "notes_on_the_results": {"notes": ["By Löwdin's projections, Sn's valence shell holds 1.75 s and 4.09 p electrons, of which the p orbital along the axis of Vzz holds 1.31 electrons, and the two across it 1.39 each on average. These counts move charge from anions to cations, so they compare only between sites with like neighbours, and to about 0.03 electron. In our tests an imbalance of under 0.2 electron followed the gradient poorly. In a few test crystals an s electron was worth about +3.6 mm/s of shift, and a p electron −0.4."]}, "run_times": {"this_property": ["r²SCAN single point with electric field gradients (8 atoms, 144 k-points): 29 s on 4 vCPUs (Intel Xeon).", "r²SCAN single point (8 atoms, 144 k-points): 49 s on 4 vCPUs (AMD EPYC).", "Together these used 5.2 vCPU-minutes."]}}